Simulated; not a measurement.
{"property": "binding energies and charge levels of a defect pair", "host": "zinc-blende GaP", "formula": "GaP", "space_group": "F-43m", "defect": "Te on a site of P next to a vacancy of P", "symbol": "Te_P–v_P", "method": "The defects' values and the gaps are calculated by DFT, and not measured. The main ones are the hybrid HSE06's, with r²SCAN's beside them where those were obtained. The program is the DFT code, a plane-wave PAW code, at 420 eV, with one mean-value k-point in each supercell. In every functional the cell is held at r²SCAN's lattice, and the host's sites and the distances between them are r²SCAN's. At each charge r²SCAN relaxed many starts in the small cell (sites, bonds made or broken, spins and random moves), and the best of those in the main cell. HSE06 then relaxed the best few at the charges that might be stable, with further starts where a carrier might settle on one atom. In the main cell the lowest states' energies add r²SCAN's change from that k-point to a 2×2×2 mesh. Charged cells have Kumagai and Oba's correction (Phys. Rev. B 89, 195205), by our own code, with the static permittivity. Band edges are the perfect crystal's in the same functional, a hybrid's from a coarse mesh plus r²SCAN's change to a fine one, and they aren't shifted to the measured gap. As a check of the size, r²SCAN's lowest structures were relaxed again in the large cell. There is no spin–orbit coupling, dispersion term or vibrational energy. Each run's spin is collinear and fixed. Open shells with no net spin were tried only on dangling bonds in a covalent crystal, or where some moments had turned over by themselves. Holes on separate anions were mostly tried only with parallel spins, so their net spin is undecided.", "known_error": "Against 60 measured levels of pairs, most of them in Si and none a deep one in an oxide, this method's HSE06 missed by 0.09 eV on average and by at most 0.42, so close levels or spins may be in the wrong order, and 14 of the 60 came out metastable or at or beyond a band's edge. Against 18 measured binding energies HSE06 missed by 0.21 eV on average and by at most 0.74, nearly always binding too strongly. Other functionals' values weren't checked against measurements. Levels in wide-gap oxides and nitrides are probably less sure, since they move with the share of exact exchange. The large cell moved about 95% of r²SCAN's levels and bindings by 0.09 eV or less, though it tends to move a layered host's further. Searching 61 defects again, with three times the random moves, found a lower state in HSE06 for 5 of them, by 0.2 to 0.5 eV, and at 7 of 183 stable charges.", "definitions": "The two parts are nearest neighbours of their kinds of site, and an interstitial lies beside its partner or on an atom beside it. A binding energy is the separate parts' energy less the pair's, so it's positive where they attract. At a fixed charge the parts share it in the cheapest way that their counted states allow, which may leave a hole (h⁺) or an electron (e⁻) to the crystal. At a given Fermi level each has its own stable charge, and electrons come and go at that level. A neutral defect is the lowest of its neutral state and its charged ones with their carriers given to the crystal, at the band's edge or self-trapped. Each charge has the lowest sites, shape and spin that were found for it, so a level may join states on unlike sites. Levels are thermodynamic. Stable charges, structures and unlabelled values are HSE06's. A level at or just beyond an edge is of a localised state, and may lie inside the real gap, above all where HSE06's is too narrow. Another functional's values are for the same charges, from its own valence band, and may lie outside its own gap. They're left out where no such state was obtained in it, or its lowest isn't counted. A state isn't counted if a carrier has over 30% of its weight spread on the far half of the atoms, so shallow, hydrogen-like levels are missing, and such a donor or acceptor shows as charged across the gap. Nor is one in which the host breaks down at an extreme charge, by joining its anions with more holes than the parts bring or by further atoms leaving their sites, though most that have a milder charge's shape do count, as do most pairs with v_O at +2. Such states weren't searched in full. A state's energy is its cell's less the perfect cell's, with its electrons exchanged at the valence band's top and no reservoir for its atoms. Its nearest atoms are in Å from its middle. An atom's moment is the spin in its share of the cell, which can be a neighbour's dangling bond's. A small v is a vacancy.", "notes_with_values_in_HSE06_unless_they_name_another_method": ["Some of these results are doubtful; see the notes after them."], "band_gap_eV": {"HSE06": 2.24, "r2SCAN": 1.84}, "binding_energies": {"at_fixed_charge": [{"reaction": "Te_P(+1) + v_P(+1) → Te_P–v_P(+2)", "binding_eV": {"HSE06": 0.14, "r2SCAN": 0.14, "r2SCAN_in_the_large_cell": 0.13}}, {"reaction": "Te_P(+1) + v_P(-1) → Te_P–v_P(0)", "binding_eV": {"HSE06": 0.83, "r2SCAN": 0.83, "r2SCAN_in_the_large_cell": 0.81}}], "by_fermi_level_in_HSE06": [{"fermi_level": "the valence band's top", "reaction": "Te_P(+1) + v_P(+3) + 2 e⁻ → Te_P–v_P(+2)", "binding_eV": {"HSE06": -0.21}}, {"fermi_level": "mid-gap", "reaction": "Te_P(+1) + v_P(+1) + 2 e⁻ → Te_P–v_P(0)", "binding_eV": {"HSE06": 0.77}}, {"fermi_level": "the conduction band's bottom", "reaction": "Te_P(+1) + v_P(-3) → Te_P–v_P(0) + 2 e⁻", "doubt": "Undecided, since in HSE06 it would move by +0.6 eV with the rearranged states that aren't counted.", "binding_eV": {"HSE06": 0.51}}], "between_neutral_defects_in_HSE06": {"binding_eV": {"HSE06": 2.08}, "with_their_carriers_in_the_crystal": ["Te_P(+1)"]}}, "stable_charges_in_HSE06": [2, 0], "charge_transition_levels": [{"transition": "(+2/0)", "above_valence_band_eV": {"HSE06": 0.8, "r2SCAN": 0.53, "r2SCAN_in_the_large_cell": 0.53}, "below_conduction_band_in_HSE06_eV": 1.44}], "levels_of_metastable_charges_between": [{"transition": "(+2/+1)", "above_valence_band_eV": {"HSE06": 0.95, "r2SCAN": 0.63}, "below_conduction_band_in_HSE06_eV": 1.29}, {"transition": "(+1/0)", "above_valence_band_eV": {"HSE06": 0.66, "r2SCAN": 0.43}, "below_conduction_band_in_HSE06_eV": 1.58}], "parts_alone": {"Te_P": {"stable_charges_in_HSE06": [1], "charge_transition_levels": [], "levels_at_or_just_beyond_an_edge_in_HSE06": [{"transition": "(+1/-1)", "above_valence_band_eV": {"HSE06": 2.32, "r2SCAN": 2.0, "r2SCAN_in_the_large_cell": 1.99}, "below_conduction_band_in_HSE06_eV": -0.09}]}, "v_P": {"stable_charges_in_HSE06": [3, 1, -1, -3], "charge_transition_levels": [{"transition": "(+3/+1)", "above_valence_band_eV": {"HSE06": 0.17, "r2SCAN": -0.11, "r2SCAN_in_the_large_cell": -0.11}, "below_conduction_band_in_HSE06_eV": 2.07}, {"transition": "(+1/-1)", "above_valence_band_eV": {"HSE06": 1.15, "r2SCAN": 0.87, "r2SCAN_in_the_large_cell": 0.87}, "below_conduction_band_in_HSE06_eV": 1.09}, {"transition": "(-1/-3)", "above_valence_band_eV": {"HSE06": 2.08, "r2SCAN": 1.74, "r2SCAN_in_the_large_cell": 1.75}, "below_conduction_band_in_HSE06_eV": 0.16}], "levels_of_metastable_charges_between": [{"transition": "(+3/+2)", "above_valence_band_eV": {"HSE06": 0.25, "r2SCAN": -0.07, "r2SCAN_in_the_large_cell": -0.06}, "below_conduction_band_in_HSE06_eV": 1.98}, {"transition": "(+2/+1)", "above_valence_band_eV": {"HSE06": 0.09, "r2SCAN": -0.16, "r2SCAN_in_the_large_cell": -0.16}, "below_conduction_band_in_HSE06_eV": 2.15}, {"transition": "(+1/0)", "above_valence_band_eV": {"HSE06": 1.31, "r2SCAN": 0.98, "r2SCAN_in_the_large_cell": 0.97}, "below_conduction_band_in_HSE06_eV": 0.93}, {"transition": "(0/-1)", "above_valence_band_eV": {"HSE06": 1.0, "r2SCAN": 0.77, "r2SCAN_in_the_large_cell": 0.76}, "below_conduction_band_in_HSE06_eV": 1.24}, {"transition": "(-1/-2)", "above_valence_band_eV": {"HSE06": 2.12, "r2SCAN": 1.75, "r2SCAN_in_the_large_cell": 1.76}, "below_conduction_band_in_HSE06_eV": 0.12}, {"transition": "(-2/-3)", "above_valence_band_eV": {"HSE06": 2.04, "r2SCAN": 1.73, "r2SCAN_in_the_large_cell": 1.73}, "below_conduction_band_in_HSE06_eV": 0.2}]}}, "states": [{"method": "HSE06, with r²SCAN's change to the finer mesh in its energy", "charge": 4, "stable_for_fermi_levels_eV": null, "net_spin_μB": 0, "structure": "One Te lies on a 4-fold site of P, with 4 Ga at 2.57 to 2.70 Å. A 4-fold site of P is empty, 3.83 Å from the Te.", "energy_eV": {"HSE06": -5468.98}, "of_which_Kumagai_Oba_correction_eV": 1.634}, {"method": "HSE06, with r²SCAN's change to the finer mesh in its energy", "charge": 3, "stable_for_fermi_levels_eV": null, "net_spin_μB": 1, "structure": "One Te lies on a 4-fold site of P, with 4 Ga at 2.64 to 2.68 Å. A 4-fold site of P is empty, 3.77 Å from the Te. Its largest moments, in μB, are 0.41 on Ga and 0.10 on Ga.", "energy_eV": {"HSE06": -5469.153}, "of_which_Kumagai_Oba_correction_eV": 0.901}, {"method": "HSE06, with r²SCAN's change to the finer mesh in its energy", "charge": 2, "stable_for_fermi_levels_eV": [0.0, 0.8], "net_spin_μB": 0, "structure": "One Te lies on a 4-fold site of P, with 4 Ga at 2.63 to 2.82 Å. A 4-fold site of P is empty, 3.60 Å from the Te. Of the host's other atoms, these have drawn together: Ga–Ga from 3.85 to 2.81 Å.", "energy_eV": {"HSE06": -5469.682}, "of_which_Kumagai_Oba_correction_eV": 0.403, "nearest_atoms": ["Te 1.27 0.04 -1.27", "Ga -0.48 1.39 0.47", "Ga -2.46 1.36 2.46", "Ga 2.95 -1.50 0.03", "Ga -0.03 -1.50 -2.95", "Ga 2.90 1.45 -2.90", "Ga -2.88 -1.62 -0.33", "Ga 0.34 -1.64 2.90"]}, {"method": "HSE06, with r²SCAN's change to the finer mesh in its energy", "charge": 1, "stable_for_fermi_levels_eV": null, "net_spin_μB": 1, "structure": "One Te lies on a 4-fold site of P, with 4 Ga at 2.62 to 2.89 Å. A 4-fold site of P is empty, 3.58 Å from the Te. Of the host's other atoms, these have drawn together: Ga–Ga from 3.85 to 2.70 Å. Its largest moments, in μB, are 0.40 on Ga.", "energy_eV": {"HSE06": -5468.735}, "of_which_Kumagai_Oba_correction_eV": 0.1}, {"method": "HSE06, with r²SCAN's change to the finer mesh in its energy", "charge": 0, "stable_for_fermi_levels_eV": [0.8, 2.24], "net_spin_μB": 0, "structure": "One Te lies 0.32 Å from a 4-fold site of P, with 4 Ga at 2.63 to 2.99 Å. A 4-fold site of P is empty, 3.56 Å from the Te. Of the host's other atoms, these have drawn together: Ga–Ga from 3.85 to 2.62 Å and Ga–Ga from 3.85 to 2.82 Å.", "energy_eV": {"HSE06": -5468.078}, "of_which_Kumagai_Oba_correction_eV": 0, "nearest_atoms": ["Te -1.26 -0.06 -1.26", "Ga 0.56 -1.57 0.57", "Ga 0.25 1.49 2.24", "Ga 2.24 1.49 0.25", "Ga 2.42 -1.48 2.42", "Ga 0.01 1.55 -2.91", "Ga -2.91 1.55 0.01", "Ga -2.90 -1.41 -2.90"], "next_state_found": {"method": "HSE06", "higher_by_eV": {"HSE06": 0.34}, "net_spin_μB": 0, "structure": "One Ga lies between the sites, with 2 P at 2.48 to 2.73 Å, 2 Ga at 2.52 to 2.70 Å and 1 Te at 3.12 Å. One Te lies on a 4-fold site of P, with 4 Ga at 2.60 to 3.12 Å. A 4-fold site of P is empty, 1.31 Å from the Ga and 3.67 Å from the Te. A 4-fold site of Ga is empty, 1.27 Å from the Ga and 2.16 Å from the Te. The two empty sites are 2.36 Å apart. Those two atoms are 3.12 Å apart."}}], "search": {"charges_tried": [-2, -1, 0, 1, 2, 3, 4, 5, 6], "r2SCAN_relaxations_in_the_small_cell": 362, "r2SCAN_relaxations_in_the_main_cell": 65, "HSE06_relaxations": 16}, "host_crystal": {"lattice": "relaxed in r²SCAN", "primitive_cell_Å": ["2.7255 -2.7255 0.0000", "-2.7255 0.0000 -2.7255", "2.7255 2.7255 0.0000"], "atoms_Å": ["Ga 0.0000 0.0000 0.0000", "P 1.3628 -1.3628 -1.3627"], "static_permittivity_in_r2SCAN_xx_yy_zz": [11.4, 11.4, 11.4], "supercells": {"small": {"atoms": 64, "nearest_image_Å": 10.9}, "main": {"atoms": 216, "nearest_image_Å": 16.4, "matrix": [[-3, -6, -3], [-3, 0, 3], [-3, 0, -3]], "k_point": [0.23, -0.23, -0.25]}, "large": {"atoms": 512, "nearest_image_Å": 21.8}}}, "notes_on_the_results": {"notes_with_values_in_HSE06_unless_they_name_another_method": ["In HSE06, for Fermi levels from 1.62 to 2.24 eV, the atoms of Te_P–v_P are lowest at the charge -1, by up to 0.62 eV, with an atom on or near another's site. That is taken as another defect and isn't counted, so the charges that are given as stable there are only metastable. There: One Ga lies 0.88 Å from a 4-fold site of P, with 3 Ga at 2.46 to 2.74 Å and 2 P at 2.80 to 2.89 Å. One Te lies on a 4-fold site of P, with 4 Ga at 2.61 to 3.20 Å. A 4-fold site of Ga is empty, 1.56 Å from the Ga and 2.14 Å from the Te. Those two atoms are 3.20 Å apart. Its largest moments, in μB, are 0.22 on Ga, 0.14 on Ga and 0.14 on Ga.", "In r²SCAN, at some Fermi levels, the atoms of Te_P–v_P are lower as another defect of charge -2, which isn't counted. There: One Ga lies on a 4-fold site of P, with 3 Ga at 2.38 Å. One Te lies 0.36 Å from a 4-fold site of P, with 3 Ga at 2.62 to 2.65 Å. A 4-fold site of Ga is empty, 2.36 Å from the Ga and 2.01 Å from the Te. Those two atoms are 3.51 Å apart.", "No state of Te_P–v_P(-1) was found, as each relaxation that ended had changed it into other defects or distorted the whole cell.", "Te_P(-1) has more of the host's atoms off their sites than at +1, so its further carriers may be held by the rearranged host as much as by the defect.", "v_P(-3) is metastable: in r²SCAN the same atoms are 0.50 eV lower as another defect, which isn't counted and wasn't itself searched. There: One Ga lies on a 4-fold site of P, with 3 Ga at 2.39 Å. A 4-fold site of Ga is empty, 2.23 Å from the Ga.", "In r²SCAN, at some Fermi levels, the atoms of v_P are lower as another defect of charge -3, which isn't counted. There: One Ga lies on a 4-fold site of P, with 3 Ga at 2.39 Å. A 4-fold site of Ga is empty, 2.23 Å from the Ga.", "The search of v_P(-3) was cut short, or few of its relaxations ended as this defect, so a lower state may be missing."]}, "run_times": ["search of many r²SCAN relaxations, four at a time, in the small cell, 14 runs (63 to 64 atoms): 594 to 1,557 s each on 16 vCPUs (AMD EPYC).", "r²SCAN relaxation, in the main cell, 67 runs: 4 to 21 s each on one H100.", "HSE06 band edges, in the primitive cell (2 atoms): 6 s on 32 vCPUs (AMD EPYC).", "r²SCAN band edges, in the primitive cell, 2 runs (2 atoms): 5 to 24 s each on 32 vCPUs (AMD EPYC).", "HSE06 relaxation, in the main cell, 17 runs: 10 to 72 s each on one H100.", "r²SCAN single point, in the main cell on 2×2×2 k-points, 16 runs: 7 to 13 s each on one H100.", "r²SCAN single point, in the main cell, 6 runs: 4 to 6 s each on one H100.", "r²SCAN relaxation, in the large cell, 4 runs: 11 to 19 s each on one H100."]}